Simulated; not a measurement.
{"property": "adsorption energy", "adsorbate": "Pt(MeCp)Me3", "adsorbate_name": "trimethyl(methylcyclopentadienyl)platinum", "adsorbate_formula": "C9H16Pt", "surface": "bare amorphous InGaZnO₄", "definition": "The energy of the slab with one adsorbate, less those of the relaxed clean slab and the free adsorbate, so that a negative one means binding. It has no zero-point, thermal or spin–orbit term.", "method": "Plane-wave PAW DFT, with a dipole correction and Gaussian smearing of 0.01 eV, extrapolated to none. r²SCAN+rVV10 relaxed the slabs at a cutoff of 570 eV with the Γ point. rev-vdW-DF2, RPBE-D3, HSE06-D3 and ωB97M-V are self-consistent single points on those structures, at 510 eV (570 for ωB97M-V). D3 is the dftd3 library's, with zero damping for RPBE and Becke–Johnson damping for HSE06. The free adsorbate is in a box, at Γ, relaxed from a conformer that the learned potential OrbMol chose. The DFT code's cutoffs are the middle of a smooth edge, and its single points have its search for lower electronic states. The slab's runs have no spin, and that with the adsorbate was tested for a magnetic state.", "slab": "The slab was cut from a glass that the learned potential PET-MAD-S 1.6 quenched from the melt, and that r²SCAN+rVV10 relaxed to zero stress. Its lower part is held, and carries three split water molecules. That potential placed the water, and annealed the slab, and r²SCAN+rVV10 then chose among several forms. Its cell has 51 O, 12 Zn, 12 In, 12 Ga and 6 H, and one adsorbate on one side, which is 0.86 per nm².", "search": "The learned potential PET-MAD with D3 and another learned potential proposed poses from 240 starts and 48 further moves. DFT took a few steps in 14 trials, and went on to relax 4. The search was for the whole molecule, and didn't look for its reactions, whose products may lie much lower. A further search with PET-MAD, from 80 more starts, let the molecule's ligands slip on its metal, and DFT's trials include its best whole poses. Starts were put in contact, so a barrier may lie between the gas and a structure here.", "known_errors": "Against 25 measured energies of small molecules on bare MgO, TiO₂ and ZnO, r²SCAN+rVV10 passed our check. It missed them by 0.12 eV on average (20% of their mean), always binding too strongly, and changes between like cases by 0.08 eV (23%). The other methods' errors in the energies were 9% in rev-vdW-DF2, 17% in RPBE-D3, 24% in HSE06-D3 and 19% in ωB97M-V. None of those adsorbates had Pt, so this case counts as unchecked. In 76 adsorptions of molecules on silicon and, less often, its oxide and nitride, mostly weak ones, the mean differences from our values corrected to CCSD(T) were 8% (0.05 eV) for r²SCAN+rVV10, 10% for rev-vdW-DF2, 12% for ωB97M-V, 15% for RPBE-D3 and 17% for HSE06-D3. In 70 random cases, two searches that were at least as thorough as this one differed by over 0.05 eV in five (by up to 1.2 eV, or about 50%), and in a sixth only one of them found a minimum with the molecule whole. So a lower structure is missed in a few per cent or more. In 25 cases, 1.3 to 2 times the area moved the energy by 0.02 eV on average (1%), and 0.19 at most. In 27 cases on nine crystalline faces, a slab half as thick again moved it by 0.01 eV on average (1%) and 0.08 at most, but on rutile TiO₂(110) the thickness moved it by up to 0.3 eV (12%). ", "notes": ["This is one patch of 1.2 nm² of one glass, whose sites differ from each other and from other patches'."], "adsorption_energy_eV": {"r²SCAN+rVV10": -1.55, "rev-vdW-DF2": -1.21, "RPBE-D3": -1.29, "HSE06-D3": -1.53, "ωB97M-V": -1.5}, "agreement": "The 5 functionals agree on the sign. They span 0.34 eV, or 22% of r²SCAN+rVV10's value.", "log10_of_the_desorption_rate_per_s": {"about": "Only an estimate, which takes the binding energy for the barrier. Its prefactor of 1e16 per second is assumed, and could be off by two or three powers of ten. Each 0.1 eV of error in the energy is about another, and r²SCAN+rVV10 mostly binds too strongly, so the true rate is probably higher, and may lie outside the range. A reaction may come first.", "150 °C": {"r²SCAN+rVV10": -2, "range_over_the_functionals": [-2, 2]}, "300 °C": {"r²SCAN+rVV10": 2, "range_over_the_functionals": [2, 5]}}, "in_r²SCAN+rVV10": {"geometry": {"about": "A bond here is a distance within 0.4 Å of the sum of two covalent radii, or 0.3 Å with H.", "binding": "1 of its C is bonded to 1 Zn of the surface.", "bonds_to_the_surface": {"adsorbate C (which had bonds to 2 C, 1 H and 1 Pt) to surface Zn (which had bonds to 3 O)": {"ang": [2.25], "bond_index_ICOBI": [0.12]}}, "height_of_its_lowest_C_over_the_outermost_O_ang": 0.59, "its_most_changed_bonds_free_and_adsorbed_ang": {"Pt–C": [[2.325, 2.382], [2.332, 2.374], [2.328, 2.352], [2.327, 2.344]], "C–C": [[1.421, 1.447], [1.413, 1.437], [1.431, 1.451], [1.428, 1.411]]}, "largest_move_in_the_slab_but_for_H_ang": {"Zn": 0.29}, "shortest_distance_to_its_periodic_images_ang": 5.58}, "parts_of_the_energy_eV": {"straining_the_slab": 0.24, "straining_the_adsorbate": 0.12, "between_its_periodic_images_without_the_slab": 0.0, "joining_the_two_in_those_shapes": -1.91}, "rVV10's_term_within_the_whole_eV": -0.53, "bader_charges_e": {"net_on_the_adsorbate's_atoms": 0.15, "at_its_closest_bonds_before_and_after": {"adsorbate C (which had bonds to 2 C, 1 H and 1 Pt)": [-0.09, -0.26], "surface Zn (which had bonds to 3 O)": [1.28, 1.27]}}, "dipole_of_the_free_adsorbate_debye": 1.8, "shift_of_the_vacuum_level_on_adsorption_eV": -1.07, "other_relaxed_structures": [{"binding": "1 of its C is bonded to 1 Zn of the surface.", "closest_bonds": ["adsorbate C (which had bonds to 2 C, 1 H and 1 Pt) to surface Zn (which had bonds to 3 O), 2.25 Å"], "energy_from_the_same_zero_eV": -1.48}, {"binding": "Its C is near enough to the surface's Zn for a long or partial bond.", "closest_bonds": ["adsorbate C (which had bonds to 2 C, 1 H and 1 Pt) to surface Zn (which had bonds to 3 O), 2.43 Å"], "energy_from_the_same_zero_eV": -1.39}, {"binding": "Its Pt is bonded to 1 O of the surface; 1 of its C is bonded to 1 Ga of the surface. Within the adsorbate 2 Pt–C bonds opened.", "closest_bonds": ["adsorbate Pt (which had bonds to 8 C) to surface O (which had bonds to 2 Ga), 2.14 Å", "adsorbate C (which had bonds to 2 C, 1 H and 1 Pt) to surface Ga (which had bonds to 4 O), 2.15 Å"], "energy_from_the_same_zero_eV": -1.35}], "structure": {"about": "In Å, from the slab's nearest atom, with z along the outward normal.", "cell_ang": [[10.829, 0.0, 0.0], [0.318, 10.751, 0.0], [0.0, 0.0, 32.0]], "adsorbate": ["Pt -1.15 -3.91 2.79", "C -0.85 -3.00 0.65", "C 0.24 -3.87 0.88", "C 1.68 -3.48 0.96", "C -0.28 -5.21 1.00", "C -1.69 -5.16 0.87", "C -2.06 -3.79 0.59", "H -0.79 -1.93 0.50", "H 2.20 -4.02 1.75", "H 1.79 -2.41 1.18", "H 2.21 -3.70 0.03", "H 0.30 -6.09 1.23", "H -2.39 -5.98 0.94", "H -3.08 -3.41 0.62", "C 0.32 -4.01 4.21", "H 0.86 -4.95 4.06", "H -0.09 -3.99 5.22", "H 0.99 -3.17 4.07", "C -2.33 -4.91 4.14", "H -1.93 -5.91 4.28", "H -3.34 -4.97 3.72", "H -2.37 -4.40 5.10", "C -1.72 -2.20 3.75", "H -2.77 -2.02 3.52", "H -1.60 -2.27 4.83", "H -1.11 -1.38 3.37"], "nearest_atoms_of_the_slab": ["O 0.00 0.00 0.00", "Zn -2.28 -3.72 -1.65", "O -4.23 -6.74 -0.35", "Zn -0.04 -6.45 -1.40", "Zn 1.03 -4.19 -2.36", "O 1.70 -5.84 -1.65", "O -1.96 -1.88 -2.01", "O -1.21 -7.76 -0.85", "In 1.46 -0.76 -1.18", "Ga -3.06 -7.80 -1.27", "O -4.16 -3.96 -2.10", "O 0.86 -2.34 -2.36", "O 3.40 -0.51 -0.91", "O -0.98 -4.99 -2.47", "Ga -4.60 -5.71 -1.82", "Ga -0.58 1.20 -1.19"]}}, "orbital_levels_from_the_vacuum_eV": {"about": "A thin slab's edges differ from a thick crystal's, and may be those of either face. An empty level within 1.2 eV of the vacuum is left out.", "r²SCAN+rVV10": {"clean_slab_over_the_whole_zone": {"highest_filled": -7.22, "lowest_empty": -5.28}, "free_adsorbate": {"highest_filled": -5.28}, "with_the_adsorbate_on_the_mesh": {"highest_filled": -5.97, "lowest_empty": -4.2, "shares_of_those_on_the_adsorbate": [0.93, 0.02]}}, "HSE06": {"clean_slab_over_the_whole_zone": {"highest_filled": -8.01, "lowest_empty": -4.99}, "free_adsorbate": {"highest_filled": -5.83}, "with_the_adsorbate_on_the_mesh": {"highest_filled": -6.53, "lowest_empty": -3.94, "shares_of_those_on_the_adsorbate": [0.95, 0.01]}}}, "runs_below": "They are those on the slab with its adsorbate, and any that ran out of memory. The references' had like inputs, and are left out with their warnings. The first steps were stopped after six on purpose, which the DFT code can call a failure.", "run_times": ["relaxations with a learned potential, and not DFT (119 atoms): 57 s on one shared H100.", "search for poses with the learned potential PET-MAD-S 1.6.0 and D3, 2 runs (119 atoms): 1,153 to 1,957 s each on 16 vCPUs (AMD EPYC).", "r²SCAN+rVV10 first steps from several poses in the DFT code, 4 runs (119 atoms): 137 to 585 s each on 8 vCPUs (AMD EPYC, Intel Xeon).", "r²SCAN+rVV10 relaxation, 6 runs (119 atoms): 124 to 832 s each on 8 vCPUs (AMD EPYC, Intel Xeon).", "r²SCAN+rVV10 single point, 4 runs (119 atoms): 162 to 426 s each on 8 vCPUs (AMD EPYC, Intel Xeon).", "rev-vdW-DF2 and RPBE single points (119 atoms): 42 s on 8 vCPUs (AMD EPYC).", "HSE06 single point (119 atoms): 350 s on 8 vCPUs (AMD EPYC).", "run in the DFT code that needed more memory: 424 s on 8 vCPUs (AMD EPYC).", "ωB97M-V single point (119 atoms): 1,290 s on 16 vCPUs (Intel Xeon)."]}